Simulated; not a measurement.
{"formula": "Mn3IrGe", "space_group": "P2_13", "property": "relaxed structure and formation energy", "method": {"name": "r²SCAN", "program": "dft", "known_error": "On magnetic metals in our tests, it missed measured formation enthalpies by 0.08 eV per atom and volumes by 2% on average. Its competing phases and elements may have used one too. Put on one zero, their energies agreed within 0.13 meV per atom in nine of ten, but about one magnetic run in fifty ended in another state."}, "notes": ["A learned potential took the relaxation's first steps, and DFT finished it. No distortion of lower symmetry was looked for, except any that an order of spins or orbitals brings, so the crystal may be unstable against one.", "The values with spin–orbit coupling rest on a further run, with no atom moved and the spins started along c. All the others leave it out.", "The hull is built from a list of measured and predicted phases of these elements, in the same method. Most of those were relaxed by a learned potential and then loosely by DFT, which in a few left the potential's cell as it was.", "In our tests the cohesive energies of 22 transition metals missed by 0.4 eV per atom on average, and a compound carries its elements' errors in proportion.", "The states at the Fermi level are averaged over about 0.1 eV.", "The formation energy is relative to antiferromagnetic δ-Mn (lower in r²SCAN than its usual form), fcc Ir and diamond Ge.", "Our list of phases has no other structure of this formula, so none was compared.", "A non-collinear magnetic order, of which none was calculated, may be lower.", "r²SCAN can give a metal moments that are too large, or that the real one lacks, and can choose the wrong order.", "r²SCAN's large moments on Mn made several metals' volumes over 5% too large in our tests."], "caution": "Some of these results are doubtful; see the notes after them.", "structure": {"cell": {"a": 6.638}, "sites": [["Mn", "12b", 0.0472, 0.1314, 0.7937], ["Ir", "4a", 0.5642, 0.5642, 0.5642], ["Ge", "4a", 0.1891, 0.1891, 0.1891]], "relaxed_in": "r²SCAN", "before_relaxation": {"source": "a calculated one from the Materials Project", "space_group": "P2_13", "cell": {"a": 6.609}, "sites": [["Mn", "12b", 0.0438, 0.1294, 0.797], ["Ir", "4a", 0.5603, 0.5603, 0.5603], ["Ge", "4a", 0.1881, 0.1881, 0.1881]]}}, "values": {"formation_energy_eV_per_atom": -0.333, "energy_above_hull_meV_per_atom": 0, "cohesive_energy_eV_per_atom": 4.47, "band_gap_eV": 0.0, "states_at_fermi_level_per_eV_per_atom": 0.47, "unenhanced_sommerfeld_coefficient_mJ_per_K2_per_mol_of_atoms": 1.11, "density_g_per_cm3": 9.76, "volume_Å3_per_atom": 14.63, "magnetic_order": "ferrimagnetic", "kind_of_order_is_decided_in_this_method": false, "net_moment_μB_per_formula_unit": 3.49, "formation_energy_with_spin_orbit_eV_per_atom": -0.329, "band_gap_with_spin_orbit_eV": 0.0, "states_at_fermi_level_with_spin_orbit_per_eV_per_atom": 0.45, "dimensions_of_bonding": 3, "is_polar": false, "nearest_neighbours_Å": {"Ir–Ge": 2.49, "Mn–Ge": 2.66}, "neighbours": {"Mn": "3 Ge (1 at 2.66, 1 at 2.82 and 1 at 2.84 Å), 3 Ir (1 at 2.71, 1 at 2.78 and 1 at 2.80 Å) and 6 Mn (2 at 2.73, 2 at 2.77 and 2 at 2.86 Å)", "Ir": "3 Ge at 2.49 Å and 9 Mn (3 at 2.71, 3 at 2.78 and 3 at 2.80 Å) [icosahedron]", "Ge": "3 Ir at 2.49 Å and 9 Mn (3 at 2.66, 3 at 2.82 and 3 at 2.84 Å) [icosahedron]"}, "lowest_mixture_of_other_formulas": [{"formula": "Mn3Ir", "space_group": "Pm-3m", "share_of_atoms": 0.436, "formation_energy_eV_per_atom": -0.363, "structure_is_by_analogy": true}, {"formula": "Mn5Ge3", "space_group": "P6_3/mcm", "share_of_atoms": 0.291, "formation_energy_eV_per_atom": -0.193, "structure_is_from": "the Materials Project"}, {"formula": "MnIrGe", "space_group": "Ima2", "share_of_atoms": 0.273, "formation_energy_eV_per_atom": -0.421, "structure_is_by_analogy": true}], "energy_above_that_mixture_meV_per_atom": -4}, "measured": ["The measured magnetic order is antiferromagnetic, by neutron diffraction, on a powder, with moments at nearly 120° to each other (quoted by Hall et al., Physical Review Materials, 2023).", "The measured ordered moment of its Mn atoms is 3.39 μB, by neutron diffraction, on a powder (quoted by Hall et al., Physical Review Materials, 2023).", "The measured Néel temperature is 225 ± 10 K (quoted by Hall et al., Physical Review Materials, 2023).", "A real order can be non-collinear, or repeat over a longer distance than any of the few arrangements that are calculated.", "An ordered moment that is measured by neutrons includes the orbital part, and in an antiferromagnet is lowered by zero-point fluctuations of the spins, while a calculated one is the spin within a sphere."], "notes_on_the_results": {"notes": ["The relaxed crystal is itself among the listed phases, one from the Materials Project, and the Materials Project or the COD lists a sample in its space group.", "The magnetic order is undecided, since the lowest states are too close to rank with confidence.", "In its magnetic order, a distortion strains the crystal by up to 1.6% and shifts atoms by up to 0.07 Å, which is averaged out in the structure that is given."]}, "run_times": {"relaxation_and_ground_state": ["r²SCAN single point (20 atoms, 32 k-points, spin-polarised): 30 s on 4 vCPUs (AMD EPYC).", "r²SCAN single point, 56 runs (spin-polarised): from 20 s (20 atoms, 250 k-points, light settings) to 3.0 min (20 atoms, 432 k-points) on 16 vCPUs (AMD EPYC), summing to 68 min.", "r²SCAN relaxation, 7 runs (spin-polarised): from 36 s (20 atoms, 128 k-points, 7 steps) to 2.9 min (20 atoms, 128 k-points, 6 steps) on 16 vCPUs, summing to 11 min.", "r²SCAN single point with band energies (20 atoms, 432 k-points, bands at 158 k-points, spin-polarised): 2.5 min on 16 vCPUs (AMD EPYC).", "r²SCAN single point with density of states (20 atoms, 90 k-points, 720-point k-mesh for the density of states, spin-polarised): 69 s on 16 vCPUs (AMD EPYC).", "r²SCAN+SOC single point with density of states (20 atoms, 90 k-points, 720-point k-mesh for the density of states): 27 min on 16 vCPUs (AMD EPYC).", "Together these used 29 vCPU-hours."]}}